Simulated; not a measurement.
{"formula": "SrB4O7", "space_group": "Pmn2_1", "property": "dielectric response", "method": {"name": "r²SCAN perturbation theory, at 0 K", "program": "dft", "known_error": "In our tests against measurements, in r²SCAN, electronic permittivities of main-group and closed-shell compounds were typically 4% too high (65 crystals), and static ones under 20 were 4% off (85, mostly measured at room temperature)."}, "notes": ["The indices and the reflectance, at normal incidence, hold well below the gap and above the vibrations, and the polarisability is by Clausius and Mossotti's relation. A single permittivity is a mean over directions, and the single index and the reflectance follow from the mean electronic permittivity. The principal indices are listed lowest first, and the birefringence is their spread.", "Tensors have x along a and y in the plane of a and b, and a Born tensor is that of the atom at its site's listed position, with a row for each direction of the field. An element's sites are numbered in the structure's order.", "The listed frequencies are harmonic, at Γ and transverse, with each degenerate set given once. Stability away from Γ wasn't calculated.", "The static permittivity is for a cell that keeps its shape, so it leaves out any part from a piezoelectric strain.", "The remaining notes are on the crystal's structure and ground state.", "The gap in r²SCAN is typically 20 to 30% too narrow, by our tests."], "structure": {"cell": {"a": 10.719, "b": 4.429, "c": 4.238}, "sites": [["Sr", "2a", 0, 0.2115, 0], ["B", "4b", 0.1217, 0.674, 0.4704], ["B", "4b", 0.249, 0.8218, 0.9952], ["O", "2a", 0, 0.7723, 0.5761], ["O", "4b", 0.1355, 0.7264, 0.1342], ["O", "4b", 0.1414, 0.357, 0.5418], ["O", "4b", 0.2223, 0.868, 0.6381]], "relaxed_in": "r²SCAN", "starting_structure": "a measured one from the Crystallography Open Database"}, "values": {"static_permittivity": 9.18, "electronic_permittivity": 3.03, "ionic_permittivity": 6.15, "refractive_index": 1.74, "principal_refractive_indices": [1.739, 1.741, 1.743], "birefringence": 0.003, "reflectance_below_the_gap": 0.073, "electronic_polarisability_Å3_per_formula_unit": 9.69, "static_permittivity_tensor": [[8.44, 0, 0], [0, 9.72, 0], [0, 0, 9.39]], "electronic_permittivity_tensor": [[3.03, 0, 0], [0, 3.03, 0], [0, 0, 3.04]], "born_charges_e": [{"site": "Sr", "mean": 2.6, "tensor": [[2.6, 0, 0], [0, 2.63, -0.02], [0, -0.03, 2.58]]}, {"site": "B1", "mean": 2.55, "tensor": [[2.64, -0.12, -0.2], [0.05, 2.57, -0.07], [0.05, 0.03, 2.43]]}, {"site": "B2", "mean": 2.51, "tensor": [[2.51, -0.06, 0.09], [-0.22, 2.45, -0.08], [-0.1, 0, 2.57]]}, {"site": "O1", "mean": -1.81, "tensor": [[-2.67, 0, 0], [0, -1.41, -0.14], [0, -0.13, -1.37]]}, {"site": "O2", "mean": -1.79, "tensor": [[-1.81, -0.18, 0.43], [-0.21, -1.46, 0.31], [0.42, 0.25, -2.1]]}, {"site": "O3", "mean": -1.84, "tensor": [[-1.83, 0.5, 0.14], [0.59, -2.28, 0.11], [0.03, 0.13, -1.41]]}, {"site": "O4", "mean": -1.82, "tensor": [[-1.47, -0.37, -0.31], [-0.37, -1.89, 0.21], [-0.35, 0.12, -2.1]]}], "infrared_active_frequencies_cm-1": [100, 114, 137, 146, 156, 166, 260, 280, 281, 283, 293, 301, 362, 432, 444, 448, 490, 513, 517, 554, 579, 608, 625, 633, 635, 646, 655, 704, 721, 733, 778, 786, 795, 809, 812, 886, 888, 893, 932, 950, 967, 971, 988, 1012, 1045, 1058, 1061, 1064, 1114, 1153, 1219, 1346], "permittivity_that_each_adds": [0.07, 0.01, 1.3, 1.05, 1.0, 0.06, 0.0, 0.0, 0.0, 0.0, 0.01, 0.03, 0.04, 0.0, 0.01, 0.0, 0.0, 0.0, 0.02, 0.03, 0.01, 0.0, 0.03, 0.0, 0.16, 0.09, 0.05, 0.06, 0.08, 0.45, 0.03, 0.38, 0.03, 0.02, 0.0, 0.08, 0.03, 0.16, 0.0, 0.07, 0.01, 0.08, 0.18, 0.28, 0.0, 0.05, 0.0, 0.05, 0.0, 0.04, 0.08, 0.0], "other_optical_frequencies_cm-1": [153, 178, 261, 325, 419, 500, 534, 617, 638, 713, 749, 798, 930, 995, 1071, 1104, 1169], "highest_polar_longitudinal_frequency_cm-1": 1347}, "measured": ["Measured: refractive index 1.7353 (at 589 nm, middle principal value).", "Measured: refractive index 1.734 (at 589 nm, least principal value).", "Measured: refractive index 1.7377 (at 589 nm, greatest principal value)."], "ground_state": {"method": "r²SCAN", "program": "dft", "energy_above_hull_meV_per_atom": 0, "magnetic_order": "none"}, "notes_on_the_results": {"notes": ["Of the 6.15 that the ions add to the mean permittivity, 1.30 comes from the vibration at 137 cm⁻¹ (kinetic energy 62% Sr and 29% O), 1.05 from that at 146 cm⁻¹ (63% Sr and 29% O) and 1.00 from that at 156 cm⁻¹ (60% Sr and 31% O). The polar vibrations' mean frequency, weighted by what each adds and taken over inverse squares, is 191 cm⁻¹.", "The lowest optical vibration's kinetic energy is 94% Sr, and the highest one's 67% B and 33% O."]}, "run_times": {"this_property": ["r²SCAN DFPT Γ-point phonons, permittivity and Born charges with their ground state (24 atoms, 60 k-points): 4.8 min on 16 vCPUs (Intel Xeon)."]}}